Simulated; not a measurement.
{"formula": "Cs5P5Se12", "space_group": "P-4", "property": "relaxed structure and ground state", "method": {"name": "PBEsol", "program": "dft", "in_general": "The crystal is relaxed with density functional theory in a plane-wave PAW code, using PBEsol, a GGA functional, with spin. DFT starts from a learned potential's guess (PET-MAD or PET-OMat) where that lies near the starting structure, and from the starting structure too where the guess goes far. A few collinear magnetic orders are tried wherever a moment survives, and the relaxation keeps the starting symmetry unless such an order lowers it. All this is at 0 K, for perfectly ordered crystals, without zero-point energy, spin–orbit coupling, a Hubbard U or long-range dispersion forces."}, "structure": {"cell": {"a": 13.874, "c": 7.468}, "sites": [["Cs", "2e", 0, 0, 0.2484], ["Cs", "4h", 0.0326, 0.3193, 0.2507], ["Cs", "4h", 0.3111, 0.3433, 0.7291], ["P", "2g", 0, 0.5, 0.7445], ["P", "4h", 0.111, 0.7452, 0.7469], ["P", "4h", 0.1977, 0.6068, 0.7378], ["Se", "4h", 0.0374, 0.3154, 0.7462], ["Se", "4h", 0.1269, 0.522, 0.9619], ["Se", "4h", 0.1486, 0.824, 0.5051], ["Se", "4h", 0.1486, 0.818, 0.9946], ["Se", "4h", 0.1536, 0.5332, 0.493], ["Se", "4h", 0.348, 0.6279, 0.7789]], "relaxed_in": "PBEsol", "starting_structure": "a measured one from the Crystallography Open Database", "before_relaxation": {"space_group": "P-4", "cell": {"a": 13.968, "c": 7.546}, "sites": [["Cs", "2e", 0, 0, 0.2477], ["Cs", "4h", 0.0355, 0.324, 0.2544], ["Cs", "4h", 0.3124, 0.3453, 0.7288], ["P", "2g", 0, 0.5, 0.754], ["P", "4h", 0.1125, 0.7436, 0.7463], ["P", "4h", 0.1994, 0.6076, 0.7322], ["Se", "4h", 0.0355, 0.3129, 0.7479], ["Se", "4h", 0.1275, 0.5222, 0.9526], ["Se", "4h", 0.1473, 0.822, 0.5089], ["Se", "4h", 0.1492, 0.8144, 0.991], ["Se", "4h", 0.1651, 0.5356, 0.4867], ["Se", "4h", 0.3466, 0.6302, 0.7868]]}}, "values": {"volume_Å3_per_atom": 32.67, "density_g_per_cm3": 4.08, "formation_energy_eV_per_atom": -0.62, "band_gap_eV": 1.37, "least_direct_gap_eV": 1.46, "magnetic_order": "none"}, "measured": ["Measured at 292 K: a = 13.968 Å and c = 7.546 Å (Chung et al., Chemical Communications, 2007; COD 7102351). The relaxed volume is 2.4% smaller. In the measured cell, the relaxed fractional coordinates put every atom within 0.18 Å of its measured place."], "notes_on_the_results": {"notes": ["Relaxed Cs₅P₅Se₁₂: space group P-4, 44 atoms in the primitive cell, 32.67 Å³ per atom, 4.08 g/cm³", "Neighbours: Cs1 has 8 Se (2 at 3.69, 4 at 3.73 and 2 at 3.77 Å), 2 Cs at 3.71 and 3.76 Å and 2 P at 3.86 Å [2 more Se at 4.41 Å]. Cs2 has 10 Se at 3.59 to 3.86 Å. Cs3 has 10 Se at 3.72 to 4.44 Å [1 more Se at 4.76 Å]. P1 has 6 Se (2 at 2.41, 2 at 2.61 and 2 at 2.88 Å). P2 has 3 Se (2 at 2.17 and 1 at 2.22 Å), 1 P at 2.27 Å and 1 Cs at 3.86 Å. P3 has 3 Se (1 at 2.13, 1 at 2.18 and 1 at 2.27 Å) and 1 P at 2.27 Å. Se1 has 2 P at 2.22 and 2.61 Å (101° apart) and 3 Cs (1 at 3.70, 1 at 3.77 and 1 at 3.82 Å). Se2 has 2 P at 2.27 and 2.41 Å (83° apart) and 4 Cs (3 at 3.78 to 3.96 and 1 at 4.44 Å). Se3 and Se4 have 1 P at 2.17 Å and 5 Cs at 3.59 to 3.84 Å. Se5 has 2 P at 2.18 and 2.88 Å (75° apart) and 4 Cs at 3.76 to 3.86 Å. Se6 has 1 P at 2.13 Å and 3 Cs (1 at 3.77, 1 at 3.89 and 1 at 4.00 Å).", "Formation energy: −0.620 eV per atom, from bcc Cs (space group Im-3m), black P (space group Cmce; measured enthalpies usually start from red P or else from white P, which lies higher) and trigonal Se (space group P3_121).", "Magnetism: no moments survive from a start with parallel spins.", "Band gap (PBEsol): 1.37 eV, indirect, from Γ to M. The least direct gap is 1.46 eV, at M."]}, "run_times": {"this_calculation": ["The learned potential PET-MAD, first guess at the structure, which DFT may not use (44 atoms): 14 s on 4 vCPUs (AMD EPYC).", "PBEsol single point (44 atoms, 8 k-points, spin-polarised): 6.3 min on 4 vCPUs (Intel Xeon).", "PBEsol single point (44 atoms, 45 k-points): 23 s on 16 vCPUs (AMD EPYC).", "PBEsol relaxation (44 atoms, 8 k-points, 8 steps): 32 s on 16 vCPUs (AMD EPYC).", "PBEsol single point with band energies, 2 runs (44 atoms, 8 k-points): 32 s (bands at 10 k-points) and 58 s (bands at 45 k-points) on 16 vCPUs.", "Together these used 65 vCPU-minutes."]}}